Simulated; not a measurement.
{"material": "amorphous P₀.₈Y₀.₂O₂.₃ on 3C-SiC", "family": "amorphous insulators on silicon, germanium and other cubic channels", "design": {"channel": "3C-SiC", "host": "P", "guest": "Y", "share": 0.2, "nitrogen": 0}, "what": "one periodic stack of amorphous P₀.₈Y₀.₂O₂.₃ and 3C-SiC(001), with two interfaces", "formula": "Y5C60O80P21Si70", "method": "A stack is periodic, with two abrupt interfaces on 3C-SiC(001), and has no native oxide, interlayer, hydrogen or fixed charge. Both of the channel's faces end in Si. The insulator has just enough extra anions to take the electrons of the faces' cut bonds. The insulator was melted and quenched between the faces by the learned potential PET-MAD, with every mass set to 25 u, under restraints that keep the channel whole, its back bonds free of anions, the anions apart and the film unpolarised. Then r²SCAN relaxed it for up to about eight steps at one k-point, with the channel's inner planes held, and lined up the two sides by the potentials at their atoms. The insulator's edges are medians over 6 cells of the glass alone, which PET-MAD quenched and r²SCAN relaxed. They are from PBE0 with 1/ε∞ of exact exchange, in one snapshot of PET-MAD's zero-point and 300 K vibrations. The channel's edges are HSE06's at r²SCAN's lattice, with the valence edge raised as spin–orbit coupling raises r²SCAN's. The code is our DFT code, but for the channel's lattice and spin–orbit shift and the glass's ε∞, which are VASP's.", "check_against_measurements": {"summary": "This method failed its check, against internal photoemission from one group on 12 channels and photoemission from seven groups on silicon. Between channels, a change in the insulator's conduction edge over the channel's valence edge was 0.68 eV off (root mean square), where 0.5 was allowed and predicting no change gives 0.70. A change of insulator was 0.69 eV off for electrons, against 0.64, and 0.87 for holes, against 0.92. Without silica, both were about twice as far off as predicting no change. Against internal photoemission, the conduction edges of insulators other than silica lay 0.5 eV too low on silicon, on average, and 0.5 eV too high on germanium. Barriers for holes were 0.7 eV too high on average, and Al₂O₃'s and HfO₂'s on silicon 0.9 to 2.3 eV too high. Nine of the alloy channels weren't compared, SiGe among them. The channel's gap, which the barrier for electrons subtracts, is unchecked, as are the density, the permittivity and the bonds.", "properties": {}}, "caveats": ["The potential feels no long-range field, and it sets where the ions near the interface end up, and so the interface's dipole. Melting eight pairs again in r²SCAN moved their mean barriers by up to 0.7 eV, and the standard errors leave that out.", "A stack has a gap if r²SCAN gives it over 0.3 eV at its one k-point. The others are averaged in, and the mean is unsound if they are the majority.", "By our own rule, a cell is partly crystallised if its cations' strongest Bragg peak is over half a perfect crystal's. Glassy ones have 0.15 to 0.4 of it, and some lie between.", "The hybrid's gaps of these glasses can miss those of real films by about 2 eV either way. Silica's is 9.9 eV against a measured 8.9 (Afanas'ev and Stesmans, 2000)."], "this_stack": {"electron_barrier_ev": 4.437, "hole_barrier_ev": 2.616, "r2scan_gap_at_one_k_point_ev": 2.687}, "mean_of_all_stacks": {"electron_barrier_ev": 3.968, "hole_barrier_ev": 3.085, "percent_with_a_gap": 80.0}, "partly_crystallised": false, "strongest_bragg_peak_of_the_cations": 0.352, "mean_atom_of_the_channel_faces": {"bonds_to_insulator_anions": 2.0, "bonds_to_insulator_cations": 0.0, "bonds_along_the_face": 0.0, "share_with_under_four_bonds": 0.0}, "largest_force_left_ev_angstrom": 0.104, "quench_ps": 14.1, "structure_from_learned_potential": {"lattice_angstrom": [[8.708, 4.354, 0.0], [-4.354, 8.708, 0.0], [0.0, 0.0, 35.274]], "sites_fractional": [["Si", 0.0244, 0.0195, 0.3733], ["Si", 0.3088, 0.1027, 0.3681], ["Si", 0.2304, 0.4115, 0.3725], ["Si", 0.5139, 0.505, 0.3671], ["Si", 0.38, 0.7943, 0.3678], ["Si", 0.6624, 0.8837, 0.3706], ["Si", 0.5861, 0.1952, 0.367], ["Si", 0.8633, 0.2985, 0.3721], ["Si", 0.7995, 0.6003, 0.3682], ["Si", 0.0932, 0.6998, 0.3692], ["C", 0.2529, 0.2562, 0.3401], ["C", 0.3454, 0.9496, 0.338], ["C", 0.4477, 0.6503, 0.3376], ["C", 0.5512, 0.3496, 0.3374], ["C", 0.6448, 0.0419, 0.3398], ["C", 0.7438, 0.7508, 0.3394], ["C", 0.846, 0.4479, 0.339], ["C", 0.9493, 0.1569, 0.3426], ["C", 0.0441, 0.8579, 0.3418], ["C", 0.1497, 0.5477, 0.3406], ["Si", 0.1001, 0.205, 0.3097], ["Si", 0.1958, 0.9013, 0.3083], ["Si", 0.2984, 0.5985, 0.308], ["Si", 0.4, 0.3018, 0.3077], ["Si", 0.4965, 0.997, 0.3076], ["Si", 0.5971, 0.7, 0.3075], ["Si", 0.6996, 0.3994, 0.3073], ["Si", 0.7993, 0.0973, 0.3097], ["Si", 0.8963, 0.8037, 0.3095], ["Si", 0.0001, 0.4966, 0.3092], ["C", 0.15, 0.05, 0.2777], ["C", 0.45, 0.15, 0.2777], ["C", 0.35, 0.45, 0.2777], ["C", 0.65, 0.55, 0.2777], ["C", 0.55, 0.85, 0.2777], ["C", 0.85, 0.95, 0.2777], ["C", 0.75, 0.25, 0.2777], ["C", 0.05, 0.35, 0.2777], ["C", 0.95, 0.65, 0.2777], ["C", 0.25, 0.75, 0.2777], ["Si", 0.0, 0.0, 0.2469], ["Si", 0.3, 0.1, 0.2469], ["Si", 0.2, 0.4, 0.2469], ["Si", 0.5, 0.5, 0.2469], ["Si", 0.4, 0.8, 0.2469], ["Si", 0.7, 0.9, 0.2469], ["Si", 0.6, 0.2, 0.2469], ["Si", 0.9, 0.3, 0.2469], ["Si", 0.8, 0.6, 0.2469], ["Si", 0.1, 0.7, 0.2469], ["C", 0.25, 0.25, 0.216], ["C", 0.35, 0.95, 0.216], ["C", 0.45, 0.65, 0.216], ["C", 0.55, 0.35, 0.216], ["C", 0.65, 0.05, 0.216], ["C", 0.75, 0.75, 0.216], ["C", 0.85, 0.45, 0.216], ["C", 0.95, 0.15, 0.216], ["C", 0.05, 0.85, 0.216], ["C", 0.15, 0.55, 0.216], ["Si", 0.1, 0.2, 0.1852], ["Si", 0.2, 0.9, 0.1852], ["Si", 0.3, 0.6, 0.1852], ["Si", 0.4, 0.3, 0.1852], ["Si", 0.5, 1.0, 0.1852], ["Si", 0.6, 0.7, 0.1852], ["Si", 0.7, 0.4, 0.1852], ["Si", 0.8, 0.1, 0.1852], ["Si", 0.9, 0.8, 0.1852], ["Si", 1.0, 0.5, 0.1852], ["C", 0.15, 0.05, 0.1543], ["C", 0.45, 0.15, 0.1543], ["C", 0.35, 0.45, 0.1543], ["C", 0.65, 0.55, 0.1543], ["C", 0.55, 0.85, 0.1543], ["C", 0.85, 0.95, 0.1543], ["C", 0.75, 0.25, 0.1543], ["C", 0.05, 0.35, 0.1543], ["C", 0.95, 0.65, 0.1543], ["C", 0.25, 0.75, 0.1543], ["Si", 0.0, 0.0, 0.1234], ["Si", 0.3, 0.1, 0.1234], ["Si", 0.2, 0.4, 0.1234], ["Si", 0.5, 0.5, 0.1234], ["Si", 0.4, 0.8, 0.1234], ["Si", 0.7, 0.9, 0.1234], ["Si", 0.6, 0.2, 0.1234], ["Si", 0.9, 0.3, 0.1234], ["Si", 0.8, 0.6, 0.1234], ["Si", 0.1, 0.7, 0.1234], ["C", 0.25, 0.25, 0.0926], ["C", 0.35, 0.95, 0.0926], ["C", 0.45, 0.65, 0.0926], ["C", 0.55, 0.35, 0.0926], ["C", 0.65, 0.05, 0.0926], ["C", 0.75, 0.75, 0.0926], ["C", 0.85, 0.45, 0.0926], ["C", 0.95, 0.15, 0.0926], ["C", 0.05, 0.85, 0.0926], ["C", 0.15, 0.55, 0.0926], ["Si", 0.1021, 0.1985, 0.0628], ["Si", 0.1995, 0.8982, 0.0625], ["Si", 0.2962, 0.5982, 0.0606], ["Si", 0.3985, 0.2996, 0.0622], ["Si", 0.5021, 0.9993, 0.062], ["Si", 0.6036, 0.7011, 0.0607], ["Si", 0.7002, 0.4012, 0.0626], ["Si", 0.7979, 0.1022, 0.0628], ["Si", 0.8963, 0.8006, 0.0601], ["Si", 0.003, 0.5003, 0.06], ["C", 0.1508, 0.0484, 0.0328], ["C", 0.4506, 0.1495, 0.0325], ["C", 0.3456, 0.4459, 0.029], ["C", 0.6519, 0.5477, 0.0306], ["C", 0.5552, 0.8522, 0.0286], ["C", 0.8443, 0.9567, 0.0308], ["C", 0.7494, 0.2522, 0.0325], ["C", 0.056, 0.3446, 0.0306], ["C", 0.9482, 0.6507, 0.0254], ["C", 0.2463, 0.7507, 0.0301], ["Si", 0.9969, 0.0123, 0.0031], ["Si", 0.3058, 0.0828, 0.003], ["Si", 0.2085, 0.3637, 0.9976], ["Si", 0.4984, 0.5021, 0.001], ["Si", 0.4007, 0.7963, 0.0009], ["Si", 0.694, 0.9352, 0.9975], ["Si", 0.5945, 0.2157, 0.0027], ["Si", 0.9034, 0.2898, 0.0028], ["Si", 0.8008, 0.5683, 0.9967], ["Si", 0.0945, 0.7322, 0.9965], ["O", 0.0417, 0.5358, 0.903], ["P", 0.0308, 0.3884, 0.441], ["O", 0.1784, 0.1457, 0.5786], ["O", 0.7615, 0.4292, 0.7301], ["O", 0.9379, 0.036, 0.414], ["O", 0.1628, 0.4291, 0.9574], ["O", 0.9332, 0.8279, 0.4559], ["P", 0.8256, 0.4441, 0.5804], ["O", 0.4485, 0.1497, 0.3907], ["O", 0.8602, 0.2965, 0.7825], ["O", 0.6556, 0.5521, 0.39], ["O", 0.2629, 0.4043, 0.6747], ["O", 0.9473, 0.1161, 0.8284], ["O", 0.7513, 0.4209, 0.8554], ["P", 0.1997, 0.7171, 0.5314], ["O", 0.0415, 0.8951, 0.5891], ["O", 0.5756, 0.7588, 0.9144], ["Y", 0.9119, 0.5972, 0.8539], ["P", 0.0495, 0.0329, 0.798], ["O", 0.9124, 0.3678, 0.4115], ["O", 0.2378, 0.096, 0.5016], ["O", 0.8973, 0.0848, 0.5286], ["P", 0.7914, 0.4426, 0.7735], ["O", 0.7837, 0.8482, 0.5212], ["O", 0.9213, 0.3437, 0.5629], ["P", 0.3176, 0.3652, 0.6366], ["O", 0.7505, 0.8679, 0.9582], ["O", 0.7292, 0.6243, 0.9579], ["O", 0.2254, 0.4228, 0.6065], ["O", 0.3348, 0.1988, 0.6327], ["O", 0.6548, 0.6468, 0.8378], ["O", 0.5566, 0.8625, 0.5784], ["O", 0.6199, 0.2137, 0.6549], ["O", 0.9503, 0.1509, 0.9794], ["O", 0.6994, 0.3675, 0.6006], ["P", 0.6303, 0.4909, 0.8366], ["O", 0.2562, 0.7594, 0.5714], ["O", 0.2387, 0.7456, 0.3904], ["O", 0.352, 0.9419, 0.9797], ["O", 0.1858, 0.8489, 0.5067], ["P", 0.8238, 0.467, 0.6893], ["O", 0.4728, 0.414, 0.6296], ["O", 0.2598, 0.846, 0.8787], ["O", 0.5175, 0.8394, 0.3904], ["P", 0.7198, 0.7485, 0.929], ["Y", 0.4309, 0.6829, 0.8689], ["O", 0.7689, 0.0263, 0.4693], ["O", 0.9178, 0.3596, 0.6735], ["P", 0.3565, 0.4712, 0.5058], ["O", 0.2615, 0.2176, 0.979], ["P", 0.6206, 0.3516, 0.6398], ["O", 0.4468, 0.6482, 0.9805], ["O", 0.8923, 0.544, 0.6068], ["O", 0.1482, 0.6728, 0.9564], ["O", 0.1746, 0.9782, 0.8208], ["Y", 0.0793, 0.2332, 0.5279], ["O", 0.0112, 0.5253, 0.4597], ["O", 0.9818, 0.9467, 0.7705], ["P", 0.5173, 0.971, 0.5527], ["O", 0.4982, 0.474, 0.5307], ["O", 0.3377, 0.9284, 0.4515], ["O", 0.6776, 0.5705, 0.4836], ["O", 0.0971, 0.1878, 0.784], ["O", 0.7222, 0.2349, 0.3905], ["O", 0.4339, 0.0949, 0.5736], ["O", 0.0516, 0.7636, 0.8395], ["O", 0.7468, 0.5261, 0.5476], ["O", 0.0363, 0.2689, 0.4672], ["O", 0.1723, 0.0604, 0.3916], ["O", 0.0405, 0.8784, 0.9791], ["P", 0.8505, 0.9406, 0.4393], ["O", 0.2806, 0.9531, 0.6172], ["O", 0.645, 0.4406, 0.7911], ["O", 0.2492, 0.3907, 0.5265], ["O", 0.7452, 0.8855, 0.4108], ["O", 0.6375, 0.0553, 0.5323], ["Y", 0.0689, 0.5292, 0.6478], ["O", 0.8316, 0.7385, 0.9005], ["P", 0.1654, 0.8346, 0.6049], ["O", 0.0271, 0.3775, 0.8339], ["O", 0.3779, 0.4595, 0.3898], ["O", 0.6393, 0.0805, 0.9786], ["O", 0.8927, 0.6038, 0.6891], ["O", 0.8793, 0.5563, 0.7864], ["O", 0.548, 0.3571, 0.9792], ["P", 0.647, 0.4586, 0.5122], ["O", 0.4858, 0.463, 0.8489], ["O", 0.3008, 0.7421, 0.8175], ["O", 0.8602, 0.4245, 0.9787], ["O", 0.1553, 0.383, 0.4128], ["O", 0.3868, 0.4497, 0.4658], ["P", 0.2974, 0.9621, 0.4901], ["O", 0.1635, 0.7333, 0.637], ["O", 0.064, 0.6479, 0.5339], ["O", 0.6872, 0.3168, 0.505], ["P", 0.3, 0.0986, 0.5993], ["O", 0.6812, 0.4702, 0.666], ["P", 0.9845, 0.262, 0.8103], ["O", 0.4248, 0.9262, 0.5188], ["P", 0.781, 0.0002, 0.5159], ["O", 0.9448, 0.6514, 0.3892], ["O", 0.3163, 0.6347, 0.5129], ["P", 0.1953, 0.8224, 0.8402], ["O", 0.3009, 0.5609, 0.9086], ["Y", 0.8798, 0.6619, 0.4968], ["P", 0.1646, 0.55, 0.9277]]}, "structure_after_r2scan": {"lattice_angstrom": [[8.708, 4.354, 0.0], [-4.354, 8.708, 0.0], [0.0, 0.0, 35.274]], "sites_fractional": [["Si", 0.0282, 0.0168, 0.3727], ["Si", 0.3111, 0.1028, 0.3675], ["Si", 0.2346, 0.4082, 0.3713], ["Si", 0.5151, 0.5053, 0.3673], ["Si", 0.383, 0.7942, 0.3677], ["Si", 0.6667, 0.8841, 0.3714], ["Si", 0.5888, 0.196, 0.3673], ["Si", 0.8683, 0.2969, 0.3732], ["Si", 0.801, 0.5998, 0.3683], ["Si", 0.096, 0.6987, 0.369], ["C", 0.2556, 0.2551, 0.3393], ["C", 0.3475, 0.9492, 0.3378], ["C", 0.4493, 0.65, 0.3376], ["C", 0.5523, 0.3498, 0.3376], ["C", 0.6474, 0.0421, 0.3404], ["C", 0.7462, 0.7514, 0.3399], ["C", 0.8486, 0.4464, 0.3399], ["C", 0.9512, 0.1556, 0.343], ["C", 0.0464, 0.8566, 0.3416], ["C", 0.1515, 0.5461, 0.3406], ["Si", 0.1012, 0.2045, 0.3096], ["Si", 0.1975, 0.9014, 0.3084], ["Si", 0.2998, 0.5984, 0.3082], ["Si", 0.402, 0.302, 0.3076], ["Si", 0.4986, 0.997, 0.3079], ["Si", 0.5985, 0.7007, 0.3078], ["Si", 0.7011, 0.3991, 0.3078], ["Si", 0.8004, 0.0977, 0.31], ["Si", 0.8977, 0.8034, 0.3096], ["Si", 0.0008, 0.4964, 0.3095], ["C", 0.15, 0.05, 0.2777], ["C", 0.45, 0.15, 0.2777], ["C", 0.35, 0.45, 0.2777], ["C", 0.65, 0.55, 0.2777], ["C", 0.55, 0.85, 0.2777], ["C", 0.85, 0.95, 0.2777], ["C", 0.75, 0.25, 0.2777], ["C", 0.05, 0.35, 0.2777], ["C", 0.95, 0.65, 0.2777], ["C", 0.25, 0.75, 0.2777], ["Si", 0.0, 0.0, 0.2469], ["Si", 0.3, 0.1, 0.2469], ["Si", 0.2, 0.4, 0.2469], ["Si", 0.5, 0.5, 0.2469], ["Si", 0.4, 0.8, 0.2469], ["Si", 0.7, 0.9, 0.2469], ["Si", 0.6, 0.2, 0.2469], ["Si", 0.9, 0.3, 0.2469], ["Si", 0.8, 0.6, 0.2469], ["Si", 0.1, 0.7, 0.2469], ["C", 0.25, 0.25, 0.216], ["C", 0.35, 0.95, 0.216], ["C", 0.45, 0.65, 0.216], ["C", 0.55, 0.35, 0.216], ["C", 0.65, 0.05, 0.216], ["C", 0.75, 0.75, 0.216], ["C", 0.85, 0.45, 0.216], ["C", 0.95, 0.15, 0.216], ["C", 0.05, 0.85, 0.216], ["C", 0.15, 0.55, 0.216], ["Si", 0.1, 0.2, 0.1852], ["Si", 0.2, 0.9, 0.1852], ["Si", 0.3, 0.6, 0.1852], ["Si", 0.4, 0.3, 0.1852], ["Si", 0.5, 1.0, 0.1852], ["Si", 0.6, 0.7, 0.1852], ["Si", 0.7, 0.4, 0.1852], ["Si", 0.8, 0.1, 0.1852], ["Si", 0.9, 0.8, 0.1852], ["Si", 1.0, 0.5, 0.1852], ["C", 0.15, 0.05, 0.1543], ["C", 0.45, 0.15, 0.1543], ["C", 0.35, 0.45, 0.1543], ["C", 0.65, 0.55, 0.1543], ["C", 0.55, 0.85, 0.1543], ["C", 0.85, 0.95, 0.1543], ["C", 0.75, 0.25, 0.1543], ["C", 0.05, 0.35, 0.1543], ["C", 0.95, 0.65, 0.1543], ["C", 0.25, 0.75, 0.1543], ["Si", 0.0, 0.0, 0.1234], ["Si", 0.3, 0.1, 0.1234], ["Si", 0.2, 0.4, 0.1234], ["Si", 0.5, 0.5, 0.1234], ["Si", 0.4, 0.8, 0.1234], ["Si", 0.7, 0.9, 0.1234], ["Si", 0.6, 0.2, 0.1234], ["Si", 0.9, 0.3, 0.1234], ["Si", 0.8, 0.6, 0.1234], ["Si", 0.1, 0.7, 0.1234], ["C", 0.25, 0.25, 0.0926], ["C", 0.35, 0.95, 0.0926], ["C", 0.45, 0.65, 0.0926], ["C", 0.55, 0.35, 0.0926], ["C", 0.65, 0.05, 0.0926], ["C", 0.75, 0.75, 0.0926], ["C", 0.85, 0.45, 0.0926], ["C", 0.95, 0.15, 0.0926], ["C", 0.05, 0.85, 0.0926], ["C", 0.15, 0.55, 0.0926], ["Si", 0.1022, 0.1982, 0.0628], ["Si", 0.1996, 0.8985, 0.0625], ["Si", 0.2966, 0.5985, 0.0607], ["Si", 0.3984, 0.2996, 0.0621], ["Si", 0.502, 0.9997, 0.062], ["Si", 0.6036, 0.7011, 0.0606], ["Si", 0.7006, 0.4012, 0.0625], ["Si", 0.7979, 0.1019, 0.0628], ["Si", 0.897, 0.8004, 0.06], ["Si", 0.0032, 0.4997, 0.06], ["C", 0.1508, 0.048, 0.0328], ["C", 0.4503, 0.1497, 0.0327], ["C", 0.3456, 0.4465, 0.0294], ["C", 0.6531, 0.5485, 0.0305], ["C", 0.5553, 0.8526, 0.029], ["C", 0.8446, 0.9561, 0.031], ["C", 0.7495, 0.2518, 0.0327], ["C", 0.056, 0.3442, 0.0308], ["C", 0.95, 0.6501, 0.0255], ["C", 0.2472, 0.7511, 0.0306], ["Si", 0.997, 0.0111, 0.0032], ["Si", 0.3057, 0.0837, 0.0032], ["Si", 0.2085, 0.364, 0.9983], ["Si", 0.4989, 0.502, 0.0015], ["Si", 0.4011, 0.7971, 0.0013], ["Si", 0.6936, 0.9356, 0.9982], ["Si", 0.5946, 0.2154, 0.0031], ["Si", 0.9036, 0.289, 0.0031], ["Si", 0.803, 0.5685, 0.9971], ["Si", 0.0973, 0.7316, 0.9971], ["O", 0.0492, 0.5444, 0.9041], ["P", 0.0492, 0.3751, 0.4409], ["O", 0.2343, 0.1184, 0.5788], ["O", 0.7969, 0.4389, 0.732], ["O", 0.9449, 0.0244, 0.414], ["O", 0.1618, 0.4317, 0.9584], ["O", 0.9463, 0.8094, 0.4532], ["P", 0.8886, 0.4171, 0.5838], ["O", 0.4501, 0.1498, 0.3905], ["O", 0.8981, 0.3055, 0.7837], ["O", 0.657, 0.5522, 0.39], ["O", 0.3241, 0.38, 0.6769], ["O", 0.9784, 0.1265, 0.8304], ["O", 0.775, 0.4218, 0.8567], ["P", 0.2556, 0.6929, 0.5362], ["O", 0.0917, 0.8654, 0.5957], ["O", 0.5815, 0.7536, 0.9141], ["Y", 0.9246, 0.6097, 0.8558], ["P", 0.0838, 0.0428, 0.801], ["O", 0.9229, 0.3514, 0.4144], ["O", 0.2823, 0.0747, 0.4998], ["O", 0.9552, 0.0666, 0.5279], ["P", 0.8217, 0.4481, 0.7756], ["O", 0.8413, 0.8316, 0.5247], ["O", 0.9817, 0.316, 0.5658], ["P", 0.3749, 0.3426, 0.6383], ["O", 0.7484, 0.8689, 0.9586], ["O", 0.7393, 0.6248, 0.9572], ["O", 0.2804, 0.4026, 0.6091], ["O", 0.3875, 0.1761, 0.6342], ["O", 0.669, 0.6427, 0.839], ["O", 0.5966, 0.8269, 0.576], ["O", 0.6773, 0.2002, 0.6609], ["O", 0.9502, 0.15, 0.9799], ["O", 0.7623, 0.3394, 0.6041], ["P", 0.6521, 0.486, 0.8375], ["O", 0.3053, 0.7276, 0.5773], ["O", 0.2409, 0.746, 0.39], ["O", 0.3523, 0.9425, 0.9802], ["O", 0.2429, 0.8321, 0.5148], ["P", 0.8729, 0.4633, 0.6921], ["O", 0.5305, 0.3892, 0.6303], ["O", 0.2783, 0.8372, 0.8815], ["O", 0.5207, 0.8389, 0.3899], ["P", 0.7252, 0.7502, 0.9294], ["Y", 0.4436, 0.6692, 0.8697], ["O", 0.798, 0.0085, 0.4733], ["O", 0.9706, 0.3506, 0.6816], ["P", 0.419, 0.4545, 0.5081], ["O", 0.2616, 0.2188, 0.9794], ["P", 0.6789, 0.3328, 0.6426], ["O", 0.4492, 0.6489, 0.9813], ["O", 0.9578, 0.5134, 0.6108], ["O", 0.1605, 0.6753, 0.9573], ["O", 0.2027, 0.9838, 0.8254], ["Y", 0.1358, 0.2158, 0.5276], ["O", 0.0432, 0.5174, 0.4572], ["O", 0.02, 0.9582, 0.7724], ["P", 0.5693, 0.9483, 0.5537], ["O", 0.5586, 0.4513, 0.5338], ["O", 0.3703, 0.8886, 0.4535], ["O", 0.7384, 0.5491, 0.4878], ["O", 0.1355, 0.1979, 0.7881], ["O", 0.7244, 0.2369, 0.3909], ["O", 0.4895, 0.0675, 0.5771], ["O", 0.0705, 0.7703, 0.8405], ["O", 0.8084, 0.5021, 0.5519], ["O", 0.0622, 0.2643, 0.4698], ["O", 0.1758, 0.0586, 0.3911], ["O", 0.0403, 0.8764, 0.9795], ["P", 0.8623, 0.9266, 0.4395], ["O", 0.3332, 0.9302, 0.6206], ["O", 0.6736, 0.4372, 0.7919], ["O", 0.3115, 0.3686, 0.5271], ["O", 0.7433, 0.8858, 0.4135], ["O", 0.6972, 0.0359, 0.539], ["Y", 0.1286, 0.5071, 0.6537], ["O", 0.8379, 0.7484, 0.9009], ["P", 0.2186, 0.8084, 0.6106], ["O", 0.0574, 0.3894, 0.8364], ["O", 0.3784, 0.4614, 0.39], ["O", 0.6389, 0.0802, 0.9792], ["O", 0.9433, 0.5989, 0.69], ["O", 0.9021, 0.5661, 0.7892], ["O", 0.5479, 0.3569, 0.98], ["P", 0.7093, 0.4365, 0.5162], ["O", 0.5078, 0.4513, 0.8486], ["O", 0.3197, 0.7437, 0.8189], ["O", 0.8602, 0.4238, 0.9793], ["O", 0.1654, 0.3596, 0.4109], ["O", 0.4508, 0.4425, 0.4679], ["P", 0.3444, 0.9386, 0.4916], ["O", 0.223, 0.7105, 0.6435], ["O", 0.1204, 0.6217, 0.5351], ["O", 0.749, 0.2948, 0.5089], ["P", 0.3525, 0.0734, 0.6012], ["O", 0.7365, 0.4596, 0.6663], ["P", 0.0191, 0.2724, 0.8129], ["O", 0.4849, 0.9258, 0.5165], ["P", 0.8342, 0.9831, 0.5186], ["O", 0.9476, 0.6492, 0.3888], ["O", 0.3768, 0.6161, 0.5181], ["P", 0.2161, 0.8235, 0.8425], ["O", 0.3092, 0.5533, 0.9099], ["Y", 0.9341, 0.6504, 0.4984], ["P", 0.1722, 0.5515, 0.929]]}, "definitions": "The barrier for holes is the channel's valence edge less the insulator's, and that for electrons is the insulator's conduction edge less the channel's. By our own rule, the glass's valence edge passes over one filled level for every 20 anions, which in oxides usually puts it 0.2 to 0.7 eV under the highest, and with nitrogen can put it further. Its conduction edge passes over up to as many empty levels that are spread over fewer than ten atoms.", "run_times": ["r²SCAN and HSE06 on the channel's crystal in our DFT code (8 atoms): 9 s on 16 vCPUs (AMD EPYC).", "melt, quench and vibrations of the glass with PET-MAD, 6 runs (112 atoms): 2,803 to 3,543 s each on 4 vCPUs (AMD EPYC).", "r²SCAN relaxation of the glass in our DFT code, 6 runs (112 atoms): 217 to 678 s each on 16 vCPUs (AMD EPYC).", "levels of the glass in our DFT code, once with HSE06 and twice with dielectric-dependent PBE0, 6 runs (112 atoms): 293 to 518 s each on 16 vCPUs (AMD EPYC, Intel Xeon).", "melt and quench of the insulator on the channel with PET-MAD, 10 runs (236 atoms): 594 to 3,563 s each on 16 vCPUs (AMD EPYC, Intel Xeon).", "r²SCAN relaxation of the stack in our DFT code, 10 runs (236 atoms): 132 to 321 s each on 16 vCPUs (AMD EPYC)."]}